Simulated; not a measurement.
{"formula": "MnIr", "space_group": "P4/mmm", "property": "altermagnetism and spin splitting", "method": {"name": "r²SCAN", "program": "dft", "known_error": "Its classing of a given order agreed with a second analysis for all 137 antiferromagnets in our tests, so it is as sure as the calculated order and structure."}, "notes": ["In the calculated order, spins are opposed in all of the Mn–Mn pairs at 2.74 Å and in none at 3.61 Å. The real crystal's pattern can be another.", "The values leave out spin–orbit coupling.", "The remaining notes are on the crystal's structure and ground state.", "r²SCAN can give a metal moments that are too large, or that the real one lacks, and can choose the wrong order.", "r²SCAN's large moments on Mn made several metals' volumes over 5% too large in our tests."], "values": {"is_altermagnet": false, "largest_spin_moment_within_a_sphere_μB": 3.42}, "structure": {"cell": {"a": 2.739, "c": 3.613}, "sites": [["Mn", "1a", 0, 0, 0], ["Ir", "1d", 0.5, 0.5, 0.5]], "relaxed_in": "r²SCAN", "starting_structure": "a measured one from the Crystallography Open Database"}, "ground_state": {"method": "r²SCAN", "program": "dft", "energy_above_hull_meV_per_atom": 0, "magnetic_order": "antiferromagnetic"}, "notes_on_the_results": {"notes": ["It isn't an altermagnet, since a translation takes one spin's atoms to the other's, which makes the two spins' bands the same at every k-point. None of the orders that were searched is one."]}}